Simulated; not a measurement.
{"formula": "Ca2MgZn9", "space_group": "R-3m", "property": "electric field gradients and quadrupole couplings", "method": {"name": "r²SCAN", "program": "dft", "known_error": "In our tests on 74 crystals, 83 quadrupole couplings of various elements lay typically 10% from the measured ones, and within 25% four times in five, though small ones can be far off."}, "notes": ["The gradients are for atoms at rest. Vzz is the tensor's principal value of largest size. A coupling is the size of eQVzz/h, for the isotope's tabulated quadrupole moment Q (Stone, IAEA, INDC(NDS)-0833, 2021). A site's number counts its element's sites in the structure's order."], "caution": "Some of these results are doubtful; see the notes after them.", "values": {"sites": {"Ca": {"Vzz_1e21_V_per_m2": 0.25, "asymmetry": 0.0, "isotope": "43Ca", "quadrupole_coupling_size_MHz": 0.247, "highest_NQR_line_MHz": 0.053}, "Mg": {"Vzz_1e21_V_per_m2": 0.17, "asymmetry": 0.0, "isotope": "25Mg", "quadrupole_coupling_size_MHz": 0.815, "highest_NQR_line_MHz": 0.245}, "Zn1": {"Vzz_1e21_V_per_m2": 1.97, "asymmetry": 0.0, "Vzz_axis": "along c", "isotope": "67Zn", "quadrupole_coupling_size_MHz": 5.81, "highest_NQR_line_MHz": 1.74}, "Zn2": {"Vzz_1e21_V_per_m2": -3.54, "asymmetry": 0.0, "Vzz_axis": "along c", "isotope": "67Zn", "quadrupole_coupling_size_MHz": 10.4, "highest_NQR_line_MHz": 3.13}, "Zn3": {"Vzz_1e21_V_per_m2": 1.64, "asymmetry": 0.62, "Vzz_axis": "at right angles to c", "isotope": "67Zn", "quadrupole_coupling_size_MHz": 4.85, "highest_NQR_line_MHz": 1.37}}}, "structure": {"cell": {"a": 5.357, "c": 25.67}, "sites": [["Ca", "6c", 0, 0, 0.1418], ["Mg", "3a", 0, 0, 0], ["Zn", "3b", 0, 0, 0.5], ["Zn", "6c", 0, 0, 0.3342], ["Zn", "18h", 0.165, 0.835, 0.2519]], "relaxed_in": "r²SCAN", "starting_structure": "a calculated one from the Alexandria database"}, "ground_state": {"method": "r²SCAN", "program": "dft", "energy_above_hull_meV_per_atom": 104, "magnetic_order": "none"}, "notes_on_the_results": {"notes": ["At Zn2, a coarser mesh of k-points changes the gradient by 9%.", "At Zn3, a coarser mesh of k-points changes the gradient by 8%.", "At Ca and Mg, a coarser mesh of k-points may change the gradient by up to a quarter, or by 0.04 × 10²¹ V/m² where it is small."]}, "run_times": {"this_property": ["r²SCAN single point with electric field gradients (12 atoms, 864 k-points): 17 s on 16 vCPUs (Intel Xeon).", "r²SCAN single point with electric field gradients (12 atoms, 500 k-points): 26 s on 4 vCPUs (Intel Xeon).", "Together these used 6.3 vCPU-minutes."]}}